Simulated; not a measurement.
{"formula": "HfPdIn2", "space_group": "P4/mmm", "property": "relaxed structure and formation energy", "method": {"name": "r²SCAN", "program": "dft", "known_error": "On alloys and other crystals with few anions or none in our tests, it missed measured formation enthalpies by 0.05 eV per atom and volumes by 1.5% on average. Its competing phases and elements may have used any of our builds. Put on one zero, their energies agreed within 0.13 meV per atom in nine of ten, but about one magnetic run in fifty ended in another state."}, "notes": ["A learned potential took the relaxation's first steps, and DFT finished it. No distortion of lower symmetry was looked for, except any that an order of spins or orbitals brings, so the crystal may be unstable against one.", "The values with spin–orbit coupling rest on a further run, with no atom moved. All the others leave it out.", "The hull is built from a list of measured and predicted phases of these elements, in the same method. Most of those were relaxed by a learned potential and then loosely by DFT, which in a few left the potential's cell as it was.", "In our tests the cohesive energies of 22 transition metals missed by 0.4 eV per atom on average, and a compound carries its elements' errors in proportion.", "The states at the Fermi level are averaged over about 0.1 eV.", "The formation energy is relative to hcp Hf, fcc Pd (ferromagnetic in r²SCAN, unlike the real metal; the moments lower that metal by about 10 meV per Pd atom) and tetragonal In.", "Our list of phases has no other structure of this formula, so none was compared."], "values": {"formation_energy_eV_per_atom": -0.433, "energy_above_hull_meV_per_atom": 61, "cohesive_energy_eV_per_atom": 4.25, "band_gap_eV": 0.0, "states_at_fermi_level_per_eV_per_atom": 0.33, "unenhanced_sommerfeld_coefficient_mJ_per_K2_per_mol_of_atoms": 0.77, "density_g_per_cm3": 11.03, "volume_Å3_per_atom": 19.37, "magnetic_order": "none", "formation_energy_with_spin_orbit_eV_per_atom": -0.432, "band_gap_with_spin_orbit_eV": 0.0, "states_at_fermi_level_with_spin_orbit_per_eV_per_atom": 0.33, "dimensions_of_bonding": 3, "is_polar": false, "nearest_neighbours_Å": {"Pd–In": 2.82, "Hf–In": 3.09}, "neighbours": {"Hf": "8 In at 3.09 Å and 4 Hf at 3.19 Å [cuboctahedron]", "Pd": "8 In at 2.82 Å and 4 Pd at 3.19 Å [distorted cuboctahedron]", "In": "4 Pd at 2.82 Å, 4 Hf at 3.09 Å and 4 In at 3.19 Å"}, "shortest_distances_of_other_pairs_Å": {"Hf–Pd": 3.81}, "lowest_mixture_of_other_formulas": [{"formula": "HfPdIn", "space_group": "P-62c", "share_of_atoms": 0.554, "formation_energy_eV_per_atom": -0.609, "structure_is_by_analogy": true}, {"formula": "Hf2In5", "space_group": "P4/mbm", "share_of_atoms": 0.228, "formation_energy_eV_per_atom": -0.251, "structure_is_from": "the Materials Project"}, {"formula": "Pd3In7", "space_group": "Im-3m", "share_of_atoms": 0.217, "formation_energy_eV_per_atom": -0.458, "structure_is_from": "the Materials Project"}], "energy_above_that_mixture_meV_per_atom": 61}, "structure": {"cell": {"a": 3.191, "c": 7.61}, "sites": [["Hf", "1a", 0, 0, 0], ["Pd", "1b", 0, 0, 0.5], ["In", "2h", 0.5, 0.5, 0.2775]], "relaxed_in": "r²SCAN", "before_relaxation": {"source": "a calculated one from the Alexandria database", "space_group": "P4/mmm", "cell": {"a": 3.206, "c": 7.707}, "sites": [["Hf", "1a", 0, 0, 0], ["Pd", "1b", 0, 0, 0.5], ["In", "2h", 0.5, 0.5, 0.2762]]}}, "notes_on_the_results": {"notes": ["No lower state came from starting with parallel or opposed spins."]}, "run_times": {"relaxation_and_ground_state": ["The learned potential PET-MAD, first guess at the structure, which DFT may not use (4 atoms): 13 s on 4 vCPUs (AMD EPYC).", "r²SCAN single point, 11 runs: from 6 s (4 atoms, 384 k-points, light settings) to 21 s (8 atoms, 256 k-points, spin-polarised, light settings) on 4 vCPUs (Intel Xeon), summing to 1.9 min.", "r²SCAN relaxation (4 atoms, 486 k-points, 4 steps): 10 s on 4 vCPUs (Intel Xeon).", "r²SCAN relaxation (4 atoms, 2,700 k-points, 5 steps): 9 s on 16 vCPUs (AMD EPYC).", "r²SCAN single point with band energies (4 atoms, 576 k-points, bands at 270 k-points): 14 s on 4 vCPUs (Intel Xeon).", "r²SCAN single point with density of states (4 atoms, 2,000 k-points): 19 s on 4 vCPUs (Intel Xeon).", "r²SCAN+SOC single point with density of states (4 atoms, 2,000 k-points): 12 s on 16 vCPUs (AMD EPYC).", "Together these used 17 vCPU-minutes."]}}